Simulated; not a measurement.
{"formula": "NaPuO4", "space_group": "P2_1/c", "property": "effective masses", "method": {"name": "r²SCAN without spin–orbit coupling or phonons, as the bare bands' conductivity masses, averaged over each edge's carriers at 300 K", "program": "The DFT code and BoltzTraP2 26.3.1"}, "notes": ["A carrier's mass is the harmonic mean over directions.", "The distance to the next band is the least at one k-point, among the states within 0.1 eV of the edge.", "The moments are held in their order, which a real crystal may have lost at 300 K. Another order, even of nearly the same energy, can halve or double a heavy mass.", "Values are capped at 50 mₑ. A heavier mass is only rough, and the interpolation's noise can make it far too light.", "In reality an actinide's 5f bands are much changed by spin–orbit coupling and by correlation, which are left out, so the figures for any edge that is made of them are only a rough guide.", "Coordinates of k are in the reciprocal axes of the conventional cell.", "The remaining notes are on the crystal's structure and ground state.", "A partly filled 5f shell has several states in r²SCAN, and a calculation can end in one that is up to 0.1 eV per atom above the lowest, with another gap and another ranking of the magnetic orders.", "r²SCAN puts the filled 5f levels of plutonium too high and the empty ones too low, so the real gap may be much wider than r²SCAN's, as it was by 1.5 to 2 eV in our tests of three dioxides.", "With spin–orbit coupling a gap in r²SCAN is usually too narrow, so it needn't be nearer the real one than the gap without.", "r²SCAN can choose the wrong magnetic order, or give one to a crystal that really has none."], "caution": "Some of these results are doubtful; see the notes after them.", "structure": {"cell": {"a": 5.87, "b": 5.126, "c": 6.075, "beta": 108.35}, "sites": [["Na", "2a", 0, 0, 0], ["Pu", "2d", 0.5, 0, 0.5], ["O", "4e", 0.2095, 0.1565, 0.3907], ["O", "4e", 0.3673, 0.7436, 0.658]], "relaxed_in": "r²SCAN", "starting_structure": "a calculated one from the Alexandria database"}, "values": {"electron_mass_mₑ": 3.6, "electron_masses_by_direction_mₑ": {"along c": 2.2, "along b": 2.7, "normal to the bc plane": "over 50"}, "electron_density_of_states_mass_mₑ": 5.2, "effective_density_of_conduction_states_at_300_K_per_cm3": 3e+20, "conduction_bottom_at": "zone-boundary point k = (0, 0.5, 0.5)", "distance_to_the_next_conduction_band_of_its_spin_eV": 0.05, "hole_mass_mₑ": 9.8, "hole_masses_by_direction_mₑ": {"at 14° from the normal to the ab plane": 6.6, "at 14° from a": 12, "along b": 14}, "hole_density_of_states_mass_mₑ": 12, "effective_density_of_valence_states_at_300_K_per_cm3": 1.1e+21, "valence_top_at": "zone-boundary point k = (0.5, 0.5, −0.5)", "distance_to_the_next_valence_band_of_its_spin_eV": 0.01}, "ground_state": {"method": "r²SCAN", "program": "dft", "energy_above_hull_meV_per_atom": 37, "magnetic_order": "antiferromagnetic"}, "notes_on_the_results": {"notes": ["Electrons, whose edge lies at the zone-boundary point k = (0, 0.5, 0.5): 2.17 mₑ along c, 2.74 along b and 85 normal to the bc plane, with a harmonic mean of 3.59. Their density-of-states mass, with all bands and valleys, is 5.23 mₑ. At the edge's own wavevector, the next band of its spin lies 0.08 eV higher. Among the states within 0.1 eV of the edge, that vertical distance falls to about 0.05 eV.", "HSE06 puts the valence top near k = (0.17, 0.25, −0.17), so the holes' masses may differ from these.", "The gap of these bands, 1.78 eV, is well under HSE06's, 3.13, so their edges may be other states than the real ones, or have other shapes.", "The remaining notes are on the crystal's structure and ground state.", "The ground state's moments on plutonium are the spins alone, without the orbital moments that spin–orbit coupling brings. The real moments on plutonium, and their order, may be quite different, or they may vanish."], "on_the_method": {"known_error": "We have no test on magnets or on bands as narrow as its electrons' and holes', whose masses depend strongly on the functional, and whose real carriers often hop as small polarons."}}, "run_times": {"this_property": ["r²SCAN single point with band energies, 6 runs (12 atoms, 240 k-points, spin-polarised): from 38 s (bands at 320 k-points) to 74 s (bands at 297 k-points) on 16 vCPUs, summing to 5.5 min.", "BoltzTraP2, band interpolation and Boltzmann transport (12 atoms, 16 bands, 430 irreducible k-points): 13 s on 4 vCPUs (Intel Xeon).", "Together these used 88 vCPU-minutes."]}}